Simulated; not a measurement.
{"formula": "C22H24O2", "space_group": "P-1", "property": "band gap", "method": {"name": "HSE06, without phonons or spin–orbit coupling, but for the values that name the coupling", "program": "dft", "known_error": ""}, "notes": ["Coordinates of k are in the reciprocal axes of the conventional cell."], "values": {"band_gap_eV": 3.3, "gap_type": "indirect, but nearly direct", "valence_top_at": "zone-boundary point k = (0.5, 0, −0.5)", "conduction_bottom_at": "zone-boundary point k = (0.5, 0, 0)", "least_direct_gap_eV": 3.31, "least_direct_gap_at": "zone-boundary point k = (0.5, 0, −0.5)", "band_gap_with_spin_orbit_eV": 3.3}, "structure": {"cell": {"a": 5.897, "b": 7.956, "c": 9.963, "alpha": 107.98, "beta": 104.49, "gamma": 102.08}, "sites": [["C", "2i", 0.0456, 0.49, 0.293], ["C", "2i", 0.0758, 0.7708, 0.9554], ["C", "2i", 0.162, 0.9682, 0.7663], ["C", "2i", 0.165, 0.6798, 0.8279], ["C", "2i", 0.22, 0.0819, 0.6909], ["C", "2i", 0.2419, 0.8118, 0.753], ["C", "2i", 0.3606, 0.043, 0.5988], ["C", "2i", 0.3788, 0.6148, 0.8926], ["C", "2i", 0.3826, 0.7735, 0.6604], ["C", "2i", 0.4142, 0.1638, 0.5165], ["C", "2i", 0.4424, 0.8867, 0.584], ["H", "2i", 0.0192, 0.4356, 0.6199], ["H", "2i", 0.0319, 0.674, 0.0096], ["H", "2i", 0.0914, 0.1948, 0.0852], ["H", "2i", 0.0498, 1.0013, 0.8354], ["H", "2i", 0.1139, 0.5853, 0.2423], ["H", "2i", 0.199, 0.4492, 0.3459], ["H", "2i", 0.1553, 0.2015, 0.7009], ["H", "2i", 0.2183, 0.8971, 0.0405], ["H", "2i", 0.3165, 0.5221, 0.9463], ["H", "2i", 0.4429, 0.5378, 0.8064], ["H", "2i", 0.4423, 0.6508, 0.6414], ["H", "2i", 0.4664, 0.2679, 0.022], ["O", "2i", 0.3429, 0.3003, 0.531]], "relaxed_in": "r²SCAN+rVV10", "starting_structure": "a measured one from the Crystallography Open Database"}, "ground_state": {"method": "r²SCAN+rVV10", "program": "dft", "energy_above_hull_meV_per_atom": 121, "band_gap_eV": 2.37, "magnetic_order": "none"}, "notes_on_the_results": {"notes": ["Spin–orbit coupling doesn't change the gap in r²SCAN on this structure, and so is taken not to change HSE06's.", "The remaining notes are on the crystal's structure and ground state.", "Its volume ends 6% smaller than in the measured structure from which it began. The calculation leaves out thermal and zero-point expansion."]}, "run_times": {"this_property": ["HSE06 single point with band energies (48 atoms, 36 k-points, bands at 7 k-points): 55 s on 32 vCPUs (Intel Xeon).", "r²SCAN single point, 2 runs (48 atoms): 6 s (36 k-points) and 20 s (120 k-points) on 16 vCPUs (AMD EPYC).", "r²SCAN single point with band energies, 3 runs (48 atoms, 36 k-points): from 7 s (bands at 15 k-points) to 14 s (bands at 117 k-points) on 16 vCPUs, summing to 32 s.", "r²SCAN+SOC single point with band energies (48 atoms, 36 k-points, with a search for the band edges over many further k-points): 20 s on 16 vCPUs (AMD EPYC).", "Together these used 50 vCPU-minutes.", "Of these, the runs added for a study of the band edges with spin–orbit coupling (methods run: r²SCAN, r²SCAN+SOC) used 21 vCPU-minutes.", "A calculation may also rest on runs that weren't added for it."]}}